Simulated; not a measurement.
{"series": "Capture at the levels of W_In–v_Ga in crystalline InGaZnO₄, with Ga and Zn ordered in rows", "what_changes": "the charge", "about": "These values are gathered from the members' own records, and the series may have further members that aren't given here. A pair of members is compared in the methods that have both. The methods disagree on it if two put it in opposite orders, each by more than any stated margin, and it's otherwise too close to tell if one is within that margin. Signs are counted likewise. A percentage is null where the mean size is within the margin. Agreement between methods doesn't show that they're right.", "quantities": [{"quantity": "the level above the valence band, in eV", "methods_and_checks": ["DFT, in supercells of 120 to 224 sites, with the screened hybrid HSE06, r²SCAN with 1/ε∞ of exact exchange (DD-r²SCAN), the middle-range hybrid HISS and plain r²SCAN. Each has its own band edges and its own curves, along the line between the two charges' minima. A small v is a vacancy. HSE06's levels passed their lab check, missing 55 measured ones, mostly in Si, Ge and GaN, by 0.13 eV on average (10% of the gap), while HISS's and r²SCAN's failed it. HSE06's differences within a host missed by 0.14 eV, nearly their own mean size, its only three in oxides were about 0.4 eV too shallow, and no gate oxide or silicon nitride was checked."], "members": [{"member": "(+2/+1)", "note": "It lies on site 2 of In's 2 kinds (6 O at a mean 2.19 Å in the crystal). It's outside the gap in r²SCAN.", "HSE06": 0.69, "DD-r²SCAN": 1.35, "HISS": 1.24, "r²SCAN": -0.09}, {"member": "(+1/0)", "note": "It lies on site 2 of In's 2 kinds (6 O at a mean 2.19 Å in the crystal). Its own record has further notes."}, {"member": "(0/-1)", "note": "It lies on site 2 of In's 2 kinds (6 O at a mean 2.19 Å in the crystal). Its own record has further notes. It's outside the gap in r²SCAN."}]}, {"quantity": "the mean of the two charges' relaxation energies, in eV", "methods_and_checks": ["DFT, in supercells of 120 to 224 sites, with the screened hybrid HSE06, r²SCAN with 1/ε∞ of exact exchange (DD-r²SCAN), the middle-range hybrid HISS and plain r²SCAN. Each has its own band edges and its own curves, along the line between the two charges' minima. A small v is a vacancy. These missed their lab check: 20 in HSE06, mostly in GaN, were too large by 0.17 eV on average (53% of their mean), as an offset and not a factor, though changes within a host were good to 28%."], "members": [{"member": "(+2/+1)", "note": "It lies on site 2 of In's 2 kinds (6 O at a mean 2.19 Å in the crystal). r²SCAN's rests on an extended curve.", "DD-r²SCAN": 1.2, "HISS": 1.31, "r²SCAN": 0.45}, {"member": "(+1/0)", "note": "It lies on site 2 of In's 2 kinds (6 O at a mean 2.19 Å in the crystal). Its own record has further notes.", "HSE06": 0.97, "DD-r²SCAN": 1.18, "HISS": 1.29, "r²SCAN": 0.47}, {"member": "(0/-1)", "note": "It lies on site 2 of In's 2 kinds (6 O at a mean 2.19 Å in the crystal). Its own record has further notes. HSE06's and r²SCAN's rest on an extended curve.", "HSE06": 1.12, "DD-r²SCAN": 1.19, "HISS": 1.22, "r²SCAN": 0.94}]}, {"quantity": "the classical barrier to capturing an electron, in eV, where the level is in the gap and the curves give one under 2.5", "methods_and_checks": ["DFT, in supercells of 120 to 224 sites, with the screened hybrid HSE06, r²SCAN with 1/ε∞ of exact exchange (DD-r²SCAN), the middle-range hybrid HISS and plain r²SCAN. Each has its own band edges and its own curves, along the line between the two charges' minima. A small v is a vacancy. These missed their lab check: half of 16 in HSE06 were 0.12 to 2.3 eV where the measured activation energy is under 0.09, so a high one doesn't show that the real capture is slow."], "members": [{"member": "(+2/+1)", "note": "It lies on site 2 of In's 2 kinds (6 O at a mean 2.19 Å in the crystal). HSE06's, DD-r²SCAN's and HISS's rest on an extended curve."}, {"member": "(+1/0)", "note": "It lies on site 2 of In's 2 kinds (6 O at a mean 2.19 Å in the crystal). Its own record has further notes."}, {"member": "(0/-1)", "note": "It lies on site 2 of In's 2 kinds (6 O at a mean 2.19 Å in the crystal). Its own record has further notes.", "DD-r²SCAN": 0.04, "HISS": 0.03}]}, {"quantity": "the classical barrier to capturing a hole, in eV, where the level is in the gap and the curves give one under 2.5", "methods_and_checks": ["DFT, in supercells of 120 to 224 sites, with the screened hybrid HSE06, r²SCAN with 1/ε∞ of exact exchange (DD-r²SCAN), the middle-range hybrid HISS and plain r²SCAN. Each has its own band edges and its own curves, along the line between the two charges' minima. A small v is a vacancy. These missed their lab check: half of 16 in HSE06 were 0.12 to 2.3 eV where the measured activation energy is under 0.09, so a high one doesn't show that the real capture is slow."], "members": [{"member": "(+2/+1)", "note": "It lies on site 2 of In's 2 kinds (6 O at a mean 2.19 Å in the crystal). DD-r²SCAN's and HISS's rest on an extended curve.", "HSE06": 0.01, "DD-r²SCAN": 0.04, "HISS": 0.0}, {"member": "(+1/0)", "note": "It lies on site 2 of In's 2 kinds (6 O at a mean 2.19 Å in the crystal). Its own record has further notes. HSE06's, DD-r²SCAN's and HISS's rest on an extended curve.", "HSE06": 0.0, "HISS": 0.03, "r²SCAN": 0.02}, {"member": "(0/-1)", "note": "It lies on site 2 of In's 2 kinds (6 O at a mean 2.19 Å in the crystal). Its own record has further notes."}]}]}